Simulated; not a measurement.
{"material": "amorphous Sc₀.₈Hf₀.₂O₀.₉₇N₀.₄₂ on 4H-SiC", "family": "amorphous insulators on GaN and silicon carbide", "design": {"channel": "4H-SiC", "host": "Sc", "guest": "Hf", "share": 0.2, "nitrogen": 0.3}, "what": "one periodic stack of amorphous Sc₀.₈Hf₀.₂O₀.₉₇N₀.₄₂ and 4H-SiC(0001), with two interfaces", "formula": "Hf9Sc36C120H24N22O51Si120", "method": "Quenched from the melt with the learned potential PET-MAD, and partly relaxed in r²SCAN with the channel's inner planes held. The barriers use this stack's line-up, HSE06 edges for the channel, and dielectric-dependent PBE0 edges for the vibrating glass. The channel is two mirrored halves, whose backs are capped with hydrogen and face each other across a gap.", "check_against_measurements": {"summary": "Barriers for holes were compared with 18 photoemission values from three groups, mostly of simple oxides on GaN. A change of insulator within one group's values was 0.63 eV off, against 1.03 eV for predicting no change, but among the metal oxides alone it was hardly better than predicting no change. Barriers for electrons failed the same check (1.6 eV off, no better than no change), and oxynitrides, the interface's own dipole and the other properties are unchecked.", "properties": {"barrier for holes": {"bar": "missed, with an error in a change of 0.63 eV, where 0.5 was allowed and predicting no change gives 1.03", "least_change_taken_as_resolved": "0.65 eV"}}, "failed": {"barrier for electrons": "an error in a change of 1.63 eV, against a bar of 0.50 and 1.60 for predicting no change"}}, "known_limit": "Against 12 measured cases on GaN and SiC, ten of this method's conduction edges were within about 0.8 eV, as often high as low. MgO's was about 3 eV too low, and that of an oxide of Al and Ti 1.5 eV too high. So a change in the barrier for electrons between insulators was no better than predicting none.", "caveats": ["By our own rule, a cell is partly crystallised if its cations' strongest Bragg peak is over half a perfect crystal's. Glassy ones have 0.15 to 0.4 of it, and some lie between.", "The hybrid's gaps of these glasses can miss those of real films by about 2 eV either way. Silica's is 9.9 eV against a measured 8.9 (Afanas'ev and Stesmans, 2000), and MgO's barriers on GaN are 2.3 eV for holes and 0.1 for electrons, against a measured 1.2 and 2.8 (Supardan and colleagues, 2019)."], "quench_ps": 13.8, "partly_crystallised": false, "strongest_bragg_peak_of_the_cations": 0.256, "barriers_ev": {"electrons": 0.25, "holes": 0.686}, "r2scan_gap_at_one_k_point_ev": 2.007, "largest_force_left_ev_angstrom": 0.094, "structure_from_learned_potential": {"lattice_angstrom": [[9.228, 5.328, 0.0], [-9.228, 5.328, 0.0], [0.0, 0.0, 44.359]], "sites_fractional": [["Si", 0.9991, 0.5031, 0.6186], ["Si", 0.1671, 0.8351, 0.6197], ["Si", 0.9998, 0.003, 0.618], ["Si", 0.1658, 0.3381, 0.6183], ["Si", 0.3336, 0.6718, 0.6209], ["Si", 0.3329, 0.1718, 0.6195], ["Si", 0.498, 0.5044, 0.6177], ["Si", 0.6683, 0.8359, 0.6186], ["Si", 0.5016, 0.0037, 0.61], ["Si", 0.6654, 0.337, 0.6196], ["Si", 0.8334, 0.669, 0.6175], ["Si", 0.8365, 0.17, 0.6187], ["C", 0.1683, 0.6704, 0.6046], ["C", 0.3329, 0.003, 0.6044], ["C", 0.1663, 0.1689, 0.6039], ["C", 0.3344, 0.5067, 0.604], ["C", 0.5011, 0.8351, 0.6044], ["C", 0.4996, 0.3369, 0.6044], ["C", 0.6669, 0.6696, 0.604], ["C", 0.8325, 0.0016, 0.6041], ["C", 0.6685, 0.1715, 0.604], ["C", 0.8315, 0.5017, 0.6039], ["C", 0.0011, 0.8355, 0.6042], ["C", 0.9988, 0.3363, 0.6034], ["Si", 0.1667, 0.6667, 0.5618], ["Si", 0.3323, 0.0003, 0.5606], ["Si", 0.1666, 0.1673, 0.5615], ["Si", 0.3331, 0.5012, 0.5615], ["Si", 0.4999, 0.8325, 0.5607], ["Si", 0.4997, 0.3344, 0.5616], ["Si", 0.6668, 0.6669, 0.5611], ["Si", 0.8337, 0.0004, 0.5613], ["Si", 0.6678, 0.1685, 0.5605], ["Si", 0.8329, 0.5003, 0.5614], ["Si", 0.0002, 0.8332, 0.5614], ["Si", 0.0001, 0.3339, 0.5613], ["C", 0.1667, 0.5, 0.547], ["C", 0.3333, 0.8333, 0.547], ["C", 0.1667, 1.0, 0.547], ["C", 0.3333, 0.3333, 0.547], ["C", 0.5, 0.6667, 0.547], ["C", 0.5, 0.1667, 0.547], ["C", 0.6667, 0.5, 0.547], ["C", 0.8333, 0.8333, 0.547], ["C", 0.6667, 1.0, 0.547], ["C", 0.8333, 0.3333, 0.547], ["C", 0.0, 0.6667, 0.547], ["C", 0.0, 0.1667, 0.547], ["Si", 0.1667, 0.5, 0.5043], ["Si", 0.3333, 0.8333, 0.5043], ["Si", 0.1667, 1.0, 0.5043], ["Si", 0.3333, 0.3333, 0.5043], ["Si", 0.5, 0.6667, 0.5043], ["Si", 0.5, 0.1667, 0.5043], ["Si", 0.6667, 0.5, 0.5043], ["Si", 0.8333, 0.8333, 0.5043], ["Si", 0.6667, 1.0, 0.5043], ["Si", 0.8333, 0.3333, 0.5043], ["Si", 0.0, 0.6667, 0.5043], ["Si", 0.0, 0.1667, 0.5043], ["C", 0.1667, 0.6667, 0.49], ["C", 0.3333, 0.0, 0.49], ["C", 0.1667, 0.1667, 0.49], ["C", 0.3333, 0.5, 0.49], ["C", 0.5, 0.8333, 0.49], ["C", 0.5, 0.3333, 0.49], ["C", 0.6667, 0.6667, 0.49], ["C", 0.8333, 0.0, 0.49], ["C", 0.6667, 0.1667, 0.49], ["C", 0.8333, 0.5, 0.49], ["C", 0.0, 0.8333, 0.49], ["C", 0.0, 0.3333, 0.49], ["Si", 0.1667, 0.6667, 0.4475], ["Si", 0.3333, 0.0, 0.4475], ["Si", 0.1667, 0.1667, 0.4475], ["Si", 0.3333, 0.5, 0.4475], ["Si", 0.5, 0.8333, 0.4475], ["Si", 0.5, 0.3333, 0.4475], ["Si", 0.6667, 0.6667, 0.4475], ["Si", 0.8333, 0.0, 0.4475], ["Si", 0.6667, 0.1667, 0.4475], ["Si", 0.8333, 0.5, 0.4475], ["Si", 0.0, 0.8333, 0.4475], ["Si", 0.0, 0.3333, 0.4475], ["C", 1.0, 0.5, 0.4334], ["C", 0.1667, 0.8333, 0.4334], ["C", 0.0, 0.0, 0.4334], ["C", 0.1667, 0.3333, 0.4334], ["C", 0.3333, 0.6667, 0.4334], ["C", 0.3333, 0.1667, 0.4334], ["C", 0.5, 0.5, 0.4334], ["C", 0.6667, 0.8333, 0.4334], ["C", 0.5, 1.0, 0.4334], ["C", 0.6667, 0.3333, 0.4334], ["C", 0.8333, 0.6667, 0.4334], ["C", 0.8333, 0.1667, 0.4334], ["Si", 1.0, 0.5, 0.3907], ["Si", 0.1667, 0.8333, 0.3907], ["Si", 0.0, 0.0, 0.3907], ["Si", 0.1667, 0.3333, 0.3907], ["Si", 0.3333, 0.6667, 0.3907], ["Si", 0.3333, 0.1667, 0.3907], ["Si", 0.5, 0.5, 0.3907], ["Si", 0.6667, 0.8333, 0.3907], ["Si", 0.5, 1.0, 0.3907], ["Si", 0.6667, 0.3333, 0.3907], ["Si", 0.8333, 0.6667, 0.3907], ["Si", 0.8333, 0.1667, 0.3907], ["C", 0.1667, 0.6667, 0.3765], ["C", 0.3333, 0.0, 0.3765], ["C", 0.1667, 0.1667, 0.3765], ["C", 0.3333, 0.5, 0.3765], ["C", 0.5, 0.8333, 0.3765], ["C", 0.5, 0.3333, 0.3765], ["C", 0.6667, 0.6667, 0.3765], ["C", 0.8333, 0.0, 0.3765], ["C", 0.6667, 0.1667, 0.3765], ["C", 0.8333, 0.5, 0.3765], ["C", 0.0, 0.8333, 0.3765], ["C", 0.0, 0.3333, 0.3765], ["H", 0.1667, 0.6667, 0.3524], ["H", 0.3333, 0.0, 0.3524], ["H", 0.1667, 0.1667, 0.3524], ["H", 0.3333, 0.5, 0.3524], ["H", 0.5, 0.8333, 0.3524], ["H", 0.5, 0.3333, 0.3524], ["H", 0.6667, 0.6667, 0.3524], ["H", 0.8333, 0.0, 0.3524], ["H", 0.6667, 0.1667, 0.3524], ["H", 0.8333, 0.5, 0.3524], ["H", 0.0, 0.8333, 0.3524], ["H", 0.0, 0.3333, 0.3524], ["Si", 0.9995, 0.5048, 0.0001], ["Si", 0.1673, 0.8366, 1.0], ["Si", 0.0016, 0.0026, 0.9992], ["Si", 0.1584, 0.329, 0.0014], ["Si", 0.334, 0.6668, 0.9948], ["Si", 0.3378, 0.166, 0.0022], ["Si", 0.5016, 0.4957, 0.999], ["Si", 0.6645, 0.833, 0.0017], ["Si", 0.4993, 0.0001, 0.9998], ["Si", 0.6653, 0.3322, 0.0008], ["Si", 0.8353, 0.6711, 0.0002], ["Si", 0.8299, 0.1678, 0.9999], ["C", 0.169, 0.6688, 0.0124], ["C", 0.3335, 0.9983, 0.015], ["C", 0.1674, 0.1665, 0.0142], ["C", 0.332, 0.4982, 0.0117], ["C", 0.4967, 0.8313, 0.0135], ["C", 0.5015, 0.3336, 0.0151], ["C", 0.6646, 0.6655, 0.0141], ["C", 0.8345, 0.0024, 0.0133], ["C", 0.6657, 0.1665, 0.0145], ["C", 0.832, 0.5012, 0.0141], ["C", 0.0016, 0.8374, 0.0143], ["C", 0.9954, 0.3346, 0.0142], ["Si", 0.1678, 0.6672, 0.056], ["Si", 0.3332, 0.9991, 0.0572], ["Si", 0.1667, 0.1663, 0.057], ["Si", 0.3336, 0.5005, 0.0557], ["Si", 0.4983, 0.8322, 0.0563], ["Si", 0.5005, 0.3338, 0.0573], ["Si", 0.6659, 0.6661, 0.0568], ["Si", 0.8337, 0.0006, 0.0567], ["Si", 0.6666, 0.1666, 0.057], ["Si", 0.8331, 0.5002, 0.0568], ["Si", 0.0005, 0.8344, 0.0568], ["Si", 0.9988, 0.3338, 0.057], ["C", 0.1667, 0.5, 0.0708], ["C", 0.3333, 0.8333, 0.0708], ["C", 0.1667, 1.0, 0.0708], ["C", 0.3333, 0.3333, 0.0708], ["C", 0.5, 0.6667, 0.0708], ["C", 0.5, 0.1667, 0.0708], ["C", 0.6667, 0.5, 0.0708], ["C", 0.8333, 0.8333, 0.0708], ["C", 0.6667, 1.0, 0.0708], ["C", 0.8333, 0.3333, 0.0708], ["C", 0.0, 0.6667, 0.0708], ["C", 0.0, 0.1667, 0.0708], ["Si", 0.1667, 0.5, 0.1135], ["Si", 0.3333, 0.8333, 0.1135], ["Si", 0.1667, 1.0, 0.1135], ["Si", 0.3333, 0.3333, 0.1135], ["Si", 0.5, 0.6667, 0.1135], ["Si", 0.5, 0.1667, 0.1135], ["Si", 0.6667, 0.5, 0.1135], ["Si", 0.8333, 0.8333, 0.1135], ["Si", 0.6667, 1.0, 0.1135], ["Si", 0.8333, 0.3333, 0.1135], ["Si", 0.0, 0.6667, 0.1135], ["Si", 0.0, 0.1667, 0.1135], ["C", 0.1667, 0.6667, 0.1277], ["C", 0.3333, 0.0, 0.1277], ["C", 0.1667, 0.1667, 0.1277], ["C", 0.3333, 0.5, 0.1277], ["C", 0.5, 0.8333, 0.1277], ["C", 0.5, 0.3333, 0.1277], ["C", 0.6667, 0.6667, 0.1277], ["C", 0.8333, 0.0, 0.1277], ["C", 0.6667, 0.1667, 0.1277], ["C", 0.8333, 0.5, 0.1277], ["C", 0.0, 0.8333, 0.1277], ["C", 0.0, 0.3333, 0.1277], ["Si", 0.1667, 0.6667, 0.1703], ["Si", 0.3333, 0.0, 0.1703], ["Si", 0.1667, 0.1667, 0.1703], ["Si", 0.3333, 0.5, 0.1703], ["Si", 0.5, 0.8333, 0.1703], ["Si", 0.5, 0.3333, 0.1703], ["Si", 0.6667, 0.6667, 0.1703], ["Si", 0.8333, 0.0, 0.1703], ["Si", 0.6667, 0.1667, 0.1703], ["Si", 0.8333, 0.5, 0.1703], ["Si", 0.0, 0.8333, 0.1703], ["Si", 0.0, 0.3333, 0.1703], ["C", 1.0, 0.5, 0.1844], ["C", 0.1667, 0.8333, 0.1844], ["C", 0.0, 0.0, 0.1844], ["C", 0.1667, 0.3333, 0.1844], ["C", 0.3333, 0.6667, 0.1844], ["C", 0.3333, 0.1667, 0.1844], ["C", 0.5, 0.5, 0.1844], ["C", 0.6667, 0.8333, 0.1844], ["C", 0.5, 1.0, 0.1844], ["C", 0.6667, 0.3333, 0.1844], ["C", 0.8333, 0.6667, 0.1844], ["C", 0.8333, 0.1667, 0.1844], ["Si", 1.0, 0.5, 0.227], ["Si", 0.1667, 0.8333, 0.227], ["Si", 0.0, 0.0, 0.227], ["Si", 0.1667, 0.3333, 0.227], ["Si", 0.3333, 0.6667, 0.227], ["Si", 0.3333, 0.1667, 0.227], ["Si", 0.5, 0.5, 0.227], ["Si", 0.6667, 0.8333, 0.227], ["Si", 0.5, 1.0, 0.227], ["Si", 0.6667, 0.3333, 0.227], ["Si", 0.8333, 0.6667, 0.227], ["Si", 0.8333, 0.1667, 0.227], ["C", 0.1667, 0.6667, 0.2413], ["C", 0.3333, 0.0, 0.2413], ["C", 0.1667, 0.1667, 0.2413], ["C", 0.3333, 0.5, 0.2413], ["C", 0.5, 0.8333, 0.2413], ["C", 0.5, 0.3333, 0.2413], ["C", 0.6667, 0.6667, 0.2413], ["C", 0.8333, 0.0, 0.2413], ["C", 0.6667, 0.1667, 0.2413], ["C", 0.8333, 0.5, 0.2413], ["C", 0.0, 0.8333, 0.2413], ["C", 0.0, 0.3333, 0.2413], ["H", 0.1667, 0.6667, 0.2654], ["H", 0.3333, 0.0, 0.2654], ["H", 0.1667, 0.1667, 0.2654], ["H", 0.3333, 0.5, 0.2654], ["H", 0.5, 0.8333, 0.2654], ["H", 0.5, 0.3333, 0.2654], ["H", 0.6667, 0.6667, 0.2654], ["H", 0.8333, 0.0, 0.2654], ["H", 0.6667, 0.1667, 0.2654], ["H", 0.8333, 0.5, 0.2654], ["H", 0.0, 0.8333, 0.2654], ["H", 0.0, 0.3333, 0.2654], ["Sc", 0.1654, 0.2886, 0.8038], ["Sc", 0.3122, 0.4538, 0.9442], ["O", 0.6551, 0.4939, 0.7673], ["N", 0.014, 0.3968, 0.7145], ["N", 0.172, 0.352, 0.6557], ["O", 0.4858, 0.6204, 0.7758], ["Sc", 0.0907, 0.2906, 0.7374], ["O", 0.6659, 0.8344, 0.9644], ["O", 0.0616, 0.5737, 0.836], ["O", 0.062, 0.1521, 0.8897], ["O", 0.9723, 0.2375, 0.8246], ["O", 0.372, 0.3236, 0.7707], ["Sc", 0.8981, 0.9815, 0.7536], ["Sc", 0.831, 0.3574, 0.9382], ["Sc", 0.1836, 0.0299, 0.9388], ["N", 0.5098, 0.357, 0.8825], ["N", 0.287, 0.4843, 0.8995], ["O", 0.9912, 0.5124, 0.9626], ["Hf", 0.9972, 0.6871, 0.9331], ["Sc", 0.8347, 0.6645, 0.7424], ["O", 0.9152, 0.2937, 0.9027], ["Sc", 0.1211, 0.8091, 0.7832], ["N", 0.6642, 0.3348, 0.6582], ["Sc", 0.9037, 0.9105, 0.8901], ["O", 0.8859, 0.1835, 0.7575], ["O", 0.4978, 0.2688, 0.8158], ["Sc", 0.8399, 0.3231, 0.681], ["Sc", 0.2677, 0.137, 0.7458], ["Hf", 0.0066, 0.6822, 0.6844], ["N", 0.8277, 0.5075, 0.9099], ["Sc", 0.8758, 0.3932, 0.7465], ["O", 0.7501, 0.923, 0.7877], ["Sc", 0.241, 0.6123, 0.7447], ["O", 0.8291, 0.6711, 0.6557], ["O", 0.2091, 0.1911, 0.8388], ["O", 0.6917, 0.2434, 0.7214], ["N", 0.4895, 0.3468, 0.7103], ["O", 0.1638, 0.1787, 0.7111], ["O", 0.8245, 0.1705, 0.9617], ["Sc", 0.3352, 0.8547, 0.6886], ["N", 0.0781, 0.852, 0.8263], ["N", 0.1698, 0.8442, 0.6584], ["O", 0.168, 0.6881, 0.7108], ["N", 0.3804, 0.0156, 0.8566], ["Hf", 0.4948, 0.4989, 0.7405], ["O", 0.3154, 0.0229, 0.7124], ["N", 0.7267, 0.6122, 0.8298], ["O", 0.7318, 0.7106, 0.8985], ["N", 0.5085, 0.4817, 0.9595], ["O", 0.1636, 0.4362, 0.773], ["Sc", 0.8617, 0.8275, 0.8173], ["Hf", 0.7781, 0.1445, 0.7974], ["O", 0.4605, 0.7994, 0.7283], ["Sc", 0.888, 0.1458, 0.8639], ["O", 0.3547, 0.1586, 0.9657], ["N", 0.7723, 0.3281, 0.7903], ["Sc", 0.2792, 0.0672, 0.8225], ["Sc", 0.5051, 0.9137, 0.8573], ["Sc", 0.1736, 0.8097, 0.8637], ["O", 0.2855, 0.7374, 0.7823], ["O", 0.8477, 0.9476, 0.851], ["Sc", 0.9743, 0.4795, 0.878], ["Sc", 0.4973, 0.1772, 0.6874], ["O", 0.8313, 0.1725, 0.6548], ["Sc", 0.8297, 0.8617, 0.6854], ["Sc", 0.1648, 0.5057, 0.6794], ["N", 0.9777, 0.8346, 0.7106], ["Hf", 0.5214, 0.8322, 0.7787], ["Hf", 0.3172, 0.6835, 0.909], ["O", 0.5022, 0.5127, 0.656], ["Sc", 0.571, 0.2223, 0.8525], ["Sc", 0.6784, 0.6755, 0.9423], ["O", 0.6582, 0.3208, 0.9632], ["O", 0.2828, 0.0164, 0.7783], ["Sc", 0.5076, 0.7065, 0.688], ["N", 0.5807, 0.0463, 0.7726], ["O", 0.1625, 0.8476, 0.9625], ["O", 0.663, 0.8239, 0.6557], ["O", 0.0943, 0.1324, 0.7696], ["N", 0.6572, 0.6586, 0.7128], ["N", 0.9936, 0.511, 0.657], ["Sc", 0.2777, 0.6196, 0.8226], ["O", 0.1297, 0.3142, 0.9645], ["O", 0.4963, 0.7935, 0.8218], ["Sc", 0.1542, 0.0103, 0.683], ["O", 0.7856, 0.9717, 0.7161], ["O", 0.9263, 0.8234, 0.7736], ["O", 0.3333, 0.4634, 0.8298], ["O", 0.6903, 0.1097, 0.8452], ["O", 0.9703, 0.5999, 0.7681], ["O", 0.3131, 0.7281, 0.8614], ["Sc", 0.4979, 0.3137, 0.9344], ["Sc", 0.635, 0.9666, 0.9377], ["N", 0.3346, 0.6559, 0.9559], ["N", 0.3332, 0.1698, 0.6577], ["Sc", 0.5705, 0.2466, 0.7742], ["O", 0.9888, 0.9917, 0.655], ["O", 0.3266, 0.5062, 0.7141], ["N", 0.3486, 0.6932, 0.6596], ["O", 0.0181, 0.0244, 0.9613], ["O", 0.2873, 0.2375, 0.9207], ["O", 0.5094, 0.0062, 0.9634], ["O", 0.5115, 0.874, 0.9023], ["Hf", 0.7052, 0.5344, 0.8749], ["O", 0.0661, 0.8768, 0.906], ["Sc", 0.9906, 0.1801, 0.9306], ["Sc", 0.6416, 0.0357, 0.7251], ["Sc", 0.8672, 0.5205, 0.8131], ["N", 0.121, 0.659, 0.9015], ["O", 0.5398, 0.0105, 0.6846], ["Sc", 0.3149, 0.3311, 0.6805], ["Sc", 0.5244, 0.4905, 0.8071], ["Hf", 0.6565, 0.4979, 0.6835], ["N", 0.8449, 0.6858, 0.9625], ["Hf", 0.2881, 0.3148, 0.8773], ["O", 0.7831, 0.4094, 0.8539], ["O", 0.8316, 0.5212, 0.7103], ["O", 0.8136, 0.007, 0.9127]]}, "structure_after_r2scan": {"lattice_angstrom": [[9.228, 5.328, 0.0], [-9.228, 5.328, 0.0], [0.0, 0.0, 44.359]], "sites_fractional": [["Si", 0.9983, 0.5003, 0.6183], ["Si", 0.1666, 0.8325, 0.6195], ["Si", 0.9988, 0.0004, 0.6179], ["Si", 0.1653, 0.3352, 0.6181], ["Si", 0.3332, 0.6693, 0.6205], ["Si", 0.3321, 0.1688, 0.6192], ["Si", 0.4977, 0.5017, 0.6175], ["Si", 0.6674, 0.8335, 0.6185], ["Si", 0.5015, 0.0017, 0.611], ["Si", 0.6646, 0.3339, 0.6192], ["Si", 0.8329, 0.6669, 0.6173], ["Si", 0.8357, 0.1674, 0.6184], ["C", 0.1675, 0.6679, 0.6044], ["C", 0.3329, 0.0006, 0.6043], ["C", 0.1654, 0.1663, 0.6038], ["C", 0.3342, 0.5041, 0.6039], ["C", 0.5009, 0.8338, 0.6043], ["C", 0.499, 0.3347, 0.6042], ["C", 0.6663, 0.6674, 0.6039], ["C", 0.832, 0.9994, 0.6041], ["C", 0.6679, 0.1688, 0.6038], ["C", 0.8311, 0.4999, 0.6038], ["C", 0.0005, 0.8335, 0.6041], ["C", 0.9984, 0.334, 0.6033], ["Si", 0.1666, 0.6662, 0.5618], ["Si", 0.3326, 0.9999, 0.5608], ["Si", 0.1664, 0.1669, 0.5615], ["Si", 0.333, 0.5007, 0.5615], ["Si", 0.4999, 0.8325, 0.5607], ["Si", 0.4996, 0.3339, 0.5616], ["Si", 0.6668, 0.6666, 0.5612], ["Si", 0.8335, 1.0, 0.5614], ["Si", 0.6674, 0.1677, 0.5606], ["Si", 0.8327, 0.5, 0.5614], ["Si", 0.0001, 0.8328, 0.5615], ["Si", 0.0, 0.3334, 0.5613], ["C", 0.1667, 0.5, 0.547], ["C", 0.3333, 0.8333, 0.547], ["C", 0.1667, 1.0, 0.547], ["C", 0.3333, 0.3333, 0.547], ["C", 0.5, 0.6667, 0.547], ["C", 0.5, 0.1667, 0.547], ["C", 0.6667, 0.5, 0.547], ["C", 0.8333, 0.8333, 0.547], ["C", 0.6667, 1.0, 0.547], ["C", 0.8333, 0.3333, 0.547], ["C", 0.0, 0.6667, 0.547], ["C", 0.0, 0.1667, 0.547], ["Si", 0.1667, 0.5, 0.5043], ["Si", 0.3333, 0.8333, 0.5043], ["Si", 0.1667, 1.0, 0.5043], ["Si", 0.3333, 0.3333, 0.5043], ["Si", 0.5, 0.6667, 0.5043], ["Si", 0.5, 0.1667, 0.5043], ["Si", 0.6667, 0.5, 0.5043], ["Si", 0.8333, 0.8333, 0.5043], ["Si", 0.6667, 1.0, 0.5043], ["Si", 0.8333, 0.3333, 0.5043], ["Si", 0.0, 0.6667, 0.5043], ["Si", 0.0, 0.1667, 0.5043], ["C", 0.1667, 0.6667, 0.49], ["C", 0.3333, 0.0, 0.49], ["C", 0.1667, 0.1667, 0.49], ["C", 0.3333, 0.5, 0.49], ["C", 0.5, 0.8333, 0.49], ["C", 0.5, 0.3333, 0.49], ["C", 0.6667, 0.6667, 0.49], ["C", 0.8333, 0.0, 0.49], ["C", 0.6667, 0.1667, 0.49], ["C", 0.8333, 0.5, 0.49], ["C", 0.0, 0.8333, 0.49], ["C", 0.0, 0.3333, 0.49], ["Si", 0.1667, 0.6667, 0.4475], ["Si", 0.3333, 0.0, 0.4475], ["Si", 0.1667, 0.1667, 0.4475], ["Si", 0.3333, 0.5, 0.4475], ["Si", 0.5, 0.8333, 0.4475], ["Si", 0.5, 0.3333, 0.4475], ["Si", 0.6667, 0.6667, 0.4475], ["Si", 0.8333, 0.0, 0.4475], ["Si", 0.6667, 0.1667, 0.4475], ["Si", 0.8333, 0.5, 0.4475], ["Si", 0.0, 0.8333, 0.4475], ["Si", 0.0, 0.3333, 0.4475], ["C", 1.0, 0.5, 0.4334], ["C", 0.1667, 0.8333, 0.4334], ["C", 0.0, 0.0, 0.4334], ["C", 0.1667, 0.3333, 0.4334], ["C", 0.3333, 0.6667, 0.4334], ["C", 0.3333, 0.1667, 0.4334], ["C", 0.5, 0.5, 0.4334], ["C", 0.6667, 0.8333, 0.4334], ["C", 0.5, 1.0, 0.4334], ["C", 0.6667, 0.3333, 0.4334], ["C", 0.8333, 0.6667, 0.4334], ["C", 0.8333, 0.1667, 0.4334], ["Si", 1.0, 0.5, 0.3907], ["Si", 0.1667, 0.8333, 0.3907], ["Si", 0.0, 0.0, 0.3907], ["Si", 0.1667, 0.3333, 0.3907], ["Si", 0.3333, 0.6667, 0.3907], ["Si", 0.3333, 0.1667, 0.3907], ["Si", 0.5, 0.5, 0.3907], ["Si", 0.6667, 0.8333, 0.3907], ["Si", 0.5, 1.0, 0.3907], ["Si", 0.6667, 0.3333, 0.3907], ["Si", 0.8333, 0.6667, 0.3907], ["Si", 0.8333, 0.1667, 0.3907], ["C", 0.1667, 0.6667, 0.3765], ["C", 0.3333, 0.0, 0.3765], ["C", 0.1667, 0.1667, 0.3765], ["C", 0.3333, 0.5, 0.3765], ["C", 0.5, 0.8333, 0.3765], ["C", 0.5, 0.3333, 0.3765], ["C", 0.6667, 0.6667, 0.3765], ["C", 0.8333, 0.0, 0.3765], ["C", 0.6667, 0.1667, 0.3765], ["C", 0.8333, 0.5, 0.3765], ["C", 0.0, 0.8333, 0.3765], ["C", 0.0, 0.3333, 0.3765], ["H", 0.1667, 0.6667, 0.3524], ["H", 0.3333, 0.0, 0.3524], ["H", 0.1667, 0.1667, 0.3524], ["H", 0.3333, 0.5, 0.3524], ["H", 0.5, 0.8333, 0.3524], ["H", 0.5, 0.3333, 0.3524], ["H", 0.6667, 0.6667, 0.3524], ["H", 0.8333, 0.0, 0.3524], ["H", 0.6667, 0.1667, 0.3524], ["H", 0.8333, 0.5, 0.3524], ["H", 0.0, 0.8333, 0.3524], ["H", 0.0, 0.3333, 0.3524], ["Si", 0.9995, 0.503, 0.0001], ["Si", 0.1675, 0.8348, 0.0001], ["Si", 0.0025, 0.001, 0.9991], ["Si", 0.1582, 0.3269, 0.0011], ["Si", 0.3341, 0.6643, 0.9946], ["Si", 0.338, 0.1645, 0.0022], ["Si", 0.5025, 0.4943, 0.9989], ["Si", 0.6649, 0.8318, 0.0015], ["Si", 0.4996, 0.9987, 0.9995], ["Si", 0.6657, 0.3303, 0.0007], ["Si", 0.8359, 0.6698, 0.9997], ["Si", 0.8301, 0.1655, 0.9998], ["C", 0.1691, 0.6672, 0.0124], ["C", 0.3338, 0.9969, 0.0149], ["C", 0.1679, 0.1655, 0.0143], ["C", 0.332, 0.4962, 0.0117], ["C", 0.4972, 0.8302, 0.0133], ["C", 0.502, 0.3321, 0.0151], ["C", 0.6655, 0.6648, 0.014], ["C", 0.8349, 0.0007, 0.0133], ["C", 0.666, 0.1649, 0.0144], ["C", 0.8323, 0.4998, 0.014], ["C", 0.0019, 0.8358, 0.0143], ["C", 0.9958, 0.3332, 0.0141], ["Si", 0.1678, 0.667, 0.0559], ["Si", 0.3333, 0.9988, 0.057], ["Si", 0.1668, 0.166, 0.0569], ["Si", 0.3335, 0.4999, 0.0556], ["Si", 0.4983, 0.832, 0.0561], ["Si", 0.5006, 0.3335, 0.0572], ["Si", 0.666, 0.6657, 0.0566], ["Si", 0.8339, 0.0003, 0.0565], ["Si", 0.6666, 0.1662, 0.0568], ["Si", 0.833, 0.4999, 0.0566], ["Si", 0.0004, 0.8341, 0.0566], ["Si", 0.9986, 0.3334, 0.0568], ["C", 0.1667, 0.5, 0.0708], ["C", 0.3333, 0.8333, 0.0708], ["C", 0.1667, 1.0, 0.0708], ["C", 0.3333, 0.3333, 0.0708], ["C", 0.5, 0.6667, 0.0708], ["C", 0.5, 0.1667, 0.0708], ["C", 0.6667, 0.5, 0.0708], ["C", 0.8333, 0.8333, 0.0708], ["C", 0.6667, 1.0, 0.0708], ["C", 0.8333, 0.3333, 0.0708], ["C", 0.0, 0.6667, 0.0708], ["C", 0.0, 0.1667, 0.0708], ["Si", 0.1667, 0.5, 0.1135], ["Si", 0.3333, 0.8333, 0.1135], ["Si", 0.1667, 1.0, 0.1135], ["Si", 0.3333, 0.3333, 0.1135], ["Si", 0.5, 0.6667, 0.1135], ["Si", 0.5, 0.1667, 0.1135], ["Si", 0.6667, 0.5, 0.1135], ["Si", 0.8333, 0.8333, 0.1135], ["Si", 0.6667, 1.0, 0.1135], ["Si", 0.8333, 0.3333, 0.1135], ["Si", 0.0, 0.6667, 0.1135], ["Si", 0.0, 0.1667, 0.1135], ["C", 0.1667, 0.6667, 0.1277], ["C", 0.3333, 0.0, 0.1277], ["C", 0.1667, 0.1667, 0.1277], ["C", 0.3333, 0.5, 0.1277], ["C", 0.5, 0.8333, 0.1277], ["C", 0.5, 0.3333, 0.1277], ["C", 0.6667, 0.6667, 0.1277], ["C", 0.8333, 0.0, 0.1277], ["C", 0.6667, 0.1667, 0.1277], ["C", 0.8333, 0.5, 0.1277], ["C", 0.0, 0.8333, 0.1277], ["C", 0.0, 0.3333, 0.1277], ["Si", 0.1667, 0.6667, 0.1703], ["Si", 0.3333, 0.0, 0.1703], ["Si", 0.1667, 0.1667, 0.1703], ["Si", 0.3333, 0.5, 0.1703], ["Si", 0.5, 0.8333, 0.1703], ["Si", 0.5, 0.3333, 0.1703], ["Si", 0.6667, 0.6667, 0.1703], ["Si", 0.8333, 0.0, 0.1703], ["Si", 0.6667, 0.1667, 0.1703], ["Si", 0.8333, 0.5, 0.1703], ["Si", 0.0, 0.8333, 0.1703], ["Si", 0.0, 0.3333, 0.1703], ["C", 1.0, 0.5, 0.1844], ["C", 0.1667, 0.8333, 0.1844], ["C", 0.0, 0.0, 0.1844], ["C", 0.1667, 0.3333, 0.1844], ["C", 0.3333, 0.6667, 0.1844], ["C", 0.3333, 0.1667, 0.1844], ["C", 0.5, 0.5, 0.1844], ["C", 0.6667, 0.8333, 0.1844], ["C", 0.5, 1.0, 0.1844], ["C", 0.6667, 0.3333, 0.1844], ["C", 0.8333, 0.6667, 0.1844], ["C", 0.8333, 0.1667, 0.1844], ["Si", 1.0, 0.5, 0.227], ["Si", 0.1667, 0.8333, 0.227], ["Si", 0.0, 0.0, 0.227], ["Si", 0.1667, 0.3333, 0.227], ["Si", 0.3333, 0.6667, 0.227], ["Si", 0.3333, 0.1667, 0.227], ["Si", 0.5, 0.5, 0.227], ["Si", 0.6667, 0.8333, 0.227], ["Si", 0.5, 1.0, 0.227], ["Si", 0.6667, 0.3333, 0.227], ["Si", 0.8333, 0.6667, 0.227], ["Si", 0.8333, 0.1667, 0.227], ["C", 0.1667, 0.6667, 0.2413], ["C", 0.3333, 0.0, 0.2413], ["C", 0.1667, 0.1667, 0.2413], ["C", 0.3333, 0.5, 0.2413], ["C", 0.5, 0.8333, 0.2413], ["C", 0.5, 0.3333, 0.2413], ["C", 0.6667, 0.6667, 0.2413], ["C", 0.8333, 0.0, 0.2413], ["C", 0.6667, 0.1667, 0.2413], ["C", 0.8333, 0.5, 0.2413], ["C", 0.0, 0.8333, 0.2413], ["C", 0.0, 0.3333, 0.2413], ["H", 0.1667, 0.6667, 0.2654], ["H", 0.3333, 0.0, 0.2654], ["H", 0.1667, 0.1667, 0.2654], ["H", 0.3333, 0.5, 0.2654], ["H", 0.5, 0.8333, 0.2654], ["H", 0.5, 0.3333, 0.2654], ["H", 0.6667, 0.6667, 0.2654], ["H", 0.8333, 0.0, 0.2654], ["H", 0.6667, 0.1667, 0.2654], ["H", 0.8333, 0.5, 0.2654], ["H", 0.0, 0.8333, 0.2654], ["H", 0.0, 0.3333, 0.2654], ["Sc", 0.1684, 0.2806, 0.8031], ["Sc", 0.3124, 0.4487, 0.944], ["O", 0.655, 0.4842, 0.7664], ["N", 0.0146, 0.3917, 0.7147], ["N", 0.1716, 0.3473, 0.6556], ["O", 0.4901, 0.6126, 0.7761], ["Sc", 0.0866, 0.2802, 0.737], ["O", 0.6655, 0.8319, 0.9643], ["O", 0.0624, 0.5579, 0.8359], ["O", 0.0631, 0.1446, 0.8896], ["O", 0.974, 0.2267, 0.8239], ["O", 0.371, 0.3146, 0.771], ["Sc", 0.8981, 0.9694, 0.7532], ["Sc", 0.8321, 0.3526, 0.9383], ["Sc", 0.1862, 0.0264, 0.9388], ["N", 0.5118, 0.3496, 0.8829], ["N", 0.2891, 0.4785, 0.899], ["O", 0.9912, 0.5098, 0.9626], ["Hf", 0.9997, 0.6824, 0.9332], ["Sc", 0.8339, 0.6541, 0.7425], ["O", 0.9141, 0.2847, 0.9026], ["Sc", 0.122, 0.8001, 0.7832], ["N", 0.6626, 0.3292, 0.6579], ["Sc", 0.9064, 0.9047, 0.8901], ["O", 0.8839, 0.1746, 0.7568], ["O", 0.4976, 0.2575, 0.8154], ["Sc", 0.8381, 0.3184, 0.6806], ["Sc", 0.2683, 0.131, 0.7454], ["Hf", 0.0058, 0.6765, 0.6841], ["N", 0.8317, 0.5012, 0.9098], ["Sc", 0.8721, 0.383, 0.7462], ["O", 0.7508, 0.9131, 0.7874], ["Sc", 0.2328, 0.6008, 0.7444], ["O", 0.8284, 0.6666, 0.6556], ["O", 0.2121, 0.1831, 0.8386], ["O", 0.6878, 0.2351, 0.7217], ["N", 0.4875, 0.3398, 0.7099], ["O", 0.1632, 0.1719, 0.7108], ["O", 0.8247, 0.166, 0.9616], ["Sc", 0.3345, 0.8488, 0.6887], ["N", 0.0809, 0.842, 0.8265], ["N", 0.1687, 0.8386, 0.6584], ["O", 0.1661, 0.6818, 0.7104], ["N", 0.3828, 0.0093, 0.8565], ["Hf", 0.4934, 0.4904, 0.7403], ["O", 0.315, 0.0172, 0.7119], ["N", 0.7289, 0.6019, 0.8295], ["O", 0.7369, 0.7035, 0.8986], ["N", 0.5099, 0.4804, 0.9595], ["O", 0.1664, 0.4263, 0.7723], ["Sc", 0.8621, 0.818, 0.8172], ["Hf", 0.7798, 0.1348, 0.797], ["O", 0.4584, 0.7922, 0.7278], ["Sc", 0.8903, 0.1382, 0.8633], ["O", 0.3548, 0.1574, 0.9657], ["N", 0.771, 0.3171, 0.7904], ["Sc", 0.2825, 0.0611, 0.8219], ["Sc", 0.5081, 0.9047, 0.8571], ["Sc", 0.1781, 0.8099, 0.8645], ["O", 0.2843, 0.7265, 0.7823], ["O", 0.8498, 0.9395, 0.8509], ["Sc", 0.9764, 0.4719, 0.8783], ["Sc", 0.4955, 0.1706, 0.687], ["O", 0.8311, 0.169, 0.6546], ["Sc", 0.8282, 0.8554, 0.685], ["Sc", 0.1638, 0.5001, 0.6791], ["N", 0.9756, 0.8284, 0.7106], ["Hf", 0.5195, 0.8212, 0.7783], ["Hf", 0.3189, 0.6776, 0.9086], ["O", 0.5015, 0.5071, 0.6558], ["Sc", 0.5739, 0.215, 0.852], ["Sc", 0.679, 0.6742, 0.942], ["O", 0.6597, 0.319, 0.9632], ["O", 0.2829, 0.0077, 0.7778], ["Sc", 0.5051, 0.6982, 0.6877], ["N", 0.5814, 0.0365, 0.7723], ["O", 0.1631, 0.8448, 0.9627], ["O", 0.6613, 0.8197, 0.6555], ["O", 0.0929, 0.1222, 0.7693], ["N", 0.6556, 0.6505, 0.7125], ["N", 0.9922, 0.5052, 0.6569], ["Sc", 0.2776, 0.6113, 0.8229], ["O", 0.1297, 0.3102, 0.9643], ["O", 0.4954, 0.7852, 0.8215], ["Sc", 0.1529, 0.0053, 0.6828], ["O", 0.784, 0.963, 0.7162], ["O", 0.9288, 0.8135, 0.7738], ["O", 0.3349, 0.455, 0.8297], ["O", 0.6921, 0.1008, 0.8452], ["O", 0.9728, 0.5896, 0.7677], ["O", 0.3141, 0.7236, 0.8615], ["Sc", 0.499, 0.311, 0.9348], ["Sc", 0.637, 0.9652, 0.9376], ["N", 0.3351, 0.6505, 0.9557], ["N", 0.3315, 0.1641, 0.6574], ["Sc", 0.5695, 0.2327, 0.7735], ["O", 0.9888, 0.9881, 0.6549], ["O", 0.3265, 0.5003, 0.7136], ["N", 0.3465, 0.6874, 0.6594], ["O", 0.0211, 0.0213, 0.9613], ["O", 0.2883, 0.2349, 0.9206], ["O", 0.5089, 0.0031, 0.963], ["O", 0.5154, 0.8666, 0.9024], ["Hf", 0.707, 0.5259, 0.8748], ["O", 0.0709, 0.8734, 0.9058], ["Sc", 0.9906, 0.1741, 0.9304], ["Sc", 0.6406, 0.0274, 0.7247], ["Sc", 0.8703, 0.5094, 0.8132], ["N", 0.1227, 0.6529, 0.9017], ["O", 0.5387, 0.0044, 0.6837], ["Sc", 0.3137, 0.3253, 0.6803], ["Sc", 0.5252, 0.4799, 0.8067], ["Hf", 0.6559, 0.4927, 0.6829], ["N", 0.8451, 0.6835, 0.962], ["Hf", 0.2909, 0.3086, 0.8771], ["O", 0.7838, 0.4008, 0.8541], ["O", 0.8308, 0.5135, 0.7095], ["O", 0.8147, 0.9984, 0.9129]]}, "definitions": "The barrier for holes is the channel's valence edge less the insulator's, and that for electrons is the insulator's conduction edge less the channel's. By our own rule, the glass's valence edge passes over one filled level for every 20 anions, which in oxides usually puts it 0.2 to 0.7 eV under the highest, and with nitrogen can put it further. Its conduction edge passes over up to as many empty levels that are spread over fewer than ten atoms.", "run_times": ["r²SCAN and HSE06 on the channel's crystal (8 atoms): 8 s on 16 vCPUs (Intel Xeon).", "melt, quench and vibrations of the glass with PET-MAD, 6 runs (108 atoms): 2,408 to 2,634 s each on 4 vCPUs (AMD EPYC).", "r²SCAN relaxation of the glass in the DFT code, 6 runs (108 atoms): 141 to 723 s each on 16 vCPUs (AMD EPYC, Intel Xeon).", "levels of the glass in the DFT code, once with HSE06 and twice with dielectric-dependent PBE0, 6 runs (108 atoms): 315 to 1,422 s each on 16 vCPUs (AMD EPYC, Intel Xeon).", "melt and quench of the insulator on the channel with PET-MAD, 10 runs (286 atoms): 1,500 to 2,604 s each on 16 vCPUs (AMD EPYC).", "r²SCAN relaxation of the stack in the DFT code, 10 runs (382 atoms): 247 to 513 s each on 16 vCPUs (AMD EPYC, Intel Xeon)."]}